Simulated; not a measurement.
{"defect": "a vacancy of Ga", "place": "4.4 Å into the GaN from interface 1, GaN(1-100) under SiO₂", "stack": "SiO₂ on GaN(1-100)", "series": ["the Ga vacancy in a stack of SiO₂ on GaN(1-100), by its depth at interface 1, GaN(1-100) under SiO₂"], "model": "The clean cell has 269 atoms and is 12.7 × 10.4 Å in the plane. It repeats 13 Å of GaN and 12 Å of amorphous SiO₂, with no vacuum. In the plane the GaN has r²SCAN's lattice constant (a = 3.184 Å). The film is one small, fully bonded network of about 2.2 g/cm³, which stands in for the glass. Each face has seven Ga–O and seven N–Si bonds to the film. The cell is one of 48 networks that were annealed by switching bonds under a model of springs, with four H atoms on chosen sorts of site. The learned potential PET-MAD relaxed the lowest, and r²SCAN chose among eight for a low energy, a clean gap, a small field in the channel and a usual density. The cell was aged until 47 anneals and pushes with PET-MAD proposed nothing that r²SCAN put 0.01 eV lower. r²SCAN then relaxed its atoms and its period. A real interface has many local structures, and this is only one.", "method": "Plane-wave PAW DFT in our DFT code, with waves that fade out about a cutoff of 510 eV and end at 561, the one k-point (¼, ¼, ¼) and 0.01 eV of Gaussian smearing. The meta-GGA r²SCAN and the screened hybrid HSE06 each relaxed all the atoms, at a fixed lattice. The learned potential PET-MAD, which knows no charge, relaxed 86 starts near this site and proposed 32 forms. Rough neutral single points, and then the relaxed states' orbitals, suggested which charges could be stable with the Fermi level between about -0.2 and 3.5 eV on HSE06's scale below. No charge past ±4 was tried, nor past ±2 in a cell that differs from the clean one only by an O atom or an added H. r²SCAN relaxed the likeliest forms, and some that were built by rule, with the charge +4, +3, +2, +1, 0, −1, −2 or −3. In each charge that it held, it also relaxed any new form among the lowest two that another learned potential found from those forms and 32 or more distortions. That search had two rounds, whose starts and forms are counted together, repeats included. The second had more and other distortions, and handed up to twice as many forms to r²SCAN. In the end each charge's Gaussian was moved across the layers from the defect's centre, by its fitted dipole over that charge and by 4 Å at most. The dipole was fitted again there, and that correction is the one used unless it gave a lower energy. The forms were then ranked again. HSE06 relaxed the lowest of them and further starts, with the charge +4, +3, +2, +1, 0, −1, −2 or −3. Each charge's lowest state was then solved again, in every functional, with a free spin and a search for lower electronic states. A charge counts only if it stays at the defect. Its periodic images are removed by this study's own solution of Komsa and Pasquarello's model, with a Gaussian charge and a fitted dipole between layers of calculated permittivity, lined up at the far atoms. As a check, HSE06 relaxed each state again in a cell of twice the area, without that search. A layer's band edges are calculated apart, in the same functional on a k-mesh, and lined up by the potential at its inner atoms. They are the bulk material's, and lack a thin layer's confinement, though a monolayer's are those of the lone sheet. A crystal's have r²SCAN's shift from spin–orbit coupling, which nothing else has, and a glass's lie in the tails of its bands. No energy has vibrations or temperature.", "known_errors": "Against 10 measured levels of dangling bonds at Si and SiC under SiO₂, HSE06 was 0.58 eV off on average (28% of the gap). That failed our check, as it did no better between like cases than predicting no change. On Si its +1/0 levels were on average 0.31 eV too low (28%), and its 0/−1 levels 0.13 eV too high (12%). On SiC those of a C adatom over a second-layer C, which may not be the measured centre, were 2.01 eV too high (62%). On the hollow site, which was tried afterwards, its +1/0 level was 0.43 eV too low (13%), and its 0/−1 level 0.92 eV too high (28%). Against 46 measured levels of main-group defects in bulk crystals, placed in the middle of such stacks' channels, HSE06 gave a value for 43, and was 0.13 eV off on average (7% of the gap). That missed our marks, but beat predicting no change between like cases. Against 24 measured levels of transition metals placed likewise, HSE06 was 0.18 eV off on average (13% of the gap). That passed our check. Against 9 measured levels in insulators, which are less surely assigned, HSE06 gave a value for 7, and was 0.54 eV off on average (8% of the insulator's calculated gap), mostly too low. That missed our marks, but beat predicting no change between like cases. Against 36 measured valence offsets at insulators, HSE06 was 0.73 eV off on average (36% of their size), mostly too low. That missed our marks, but beat predicting no change between like cases. HSE06's isotropic hyperfine couplings were a median of 22% from 9 measured ones. That missed our marks, but beat predicting no change between like cases. A 4×4 k-mesh moved r²SCAN's formation energies of seven defects by up to 0.03 eV (about 1%) in a stack on Si that is 12 Å wide, and a Si vacancy's by 0.18 eV (about 5%) in one of 11 Å. The search for forms had one round unless the method says two, and it can miss a lower one, above all in a glass. After one round, a harder search put some charge over 0.1 eV lower in r²SCAN in 18 of 70 random defects, by 0.55 eV on average (19% of those formation energies) and up to 1.3. After two, a third round did so in 8 of 50 others, by 0.47 eV on average (23% of those formation energies) and up to 1.0. A state with fewer than two unpaired electrons had our DFT code's light search for lower electronic states, and its standard one lowered none of 180 such states. In 139 defects, VASP's r²SCAN levels on the same structures differed by 0.02 eV on average (0.8% of the first layer's HSE06 gap).", "notes": ["In HSE06's charge +4, +3 and +2 a neighbouring N has moved into the vacant site and left its own, which makes another defect. So a level between such a charge and another joins two different defects.", "In charge +1 the atoms ended in different forms in HSE06 and r²SCAN, so part of their difference is one of structure.", "At a level outside the gap of GaN, one of the two charges would in time give its carrier to those bands. It stays at the defect here, since this thin cell's gap is wider or its own atoms hold it."], "conventions": "Edges, levels and orbitals count from each functional's own valence edge of GaN, where that layer comes nearest to the defect. A formation energy has the Fermi level there, and exchanges atoms with α-Ga. A solid element has its r²SCAN structure, a dense k-mesh, and no spin unless it's Cr, Mn, Fe, Co or Ni. A hybrid's energy for a metal is a doubtful zero, as the program often warned there of an unstable state, and its search lowered Co and Ni by 0.1 to 0.3 eV an atom. Atoms keep their numbers in the clean stack. The near atoms' places count from the defect's centre, with z across the layers. Each is at its periodic image nearest that, so a bond may cross the cell's edge. An IAO charge is an atom's charge in our DFT code's intrinsic atomic orbitals. A distortion includes any shift of whole layers against each other, which so small a cell can exaggerate.", "the_site_in_the_clean_stack_in_HSE06": {"atoms": [{"atom": "Ga105", "bonds_angstrom": ["N 1.947", "N 1.947", "N 1.962", "N 1.963"], "bond_angles_degrees": [107.0, 107.4, 109.6, 110.0, 110.0, 112.7], "iao_charge": 0.85}], "distances_between_its_neighbours_angstrom": [3.14, 3.15, 3.19, 3.2, 3.2, 3.27]}, "band_edges_eV": {"HSE06": {"GaN": {"valence": 0.0, "conduction": 3.21}, "amorphous SiO₂": {"valence": -0.89, "conduction": 6.58}}, "HISS": {"GaN": {"valence": 0.0, "conduction": 4.06}, "amorphous SiO₂": {"valence": -1.15, "conduction": 7.39}}, "TASK": {"GaN": {"valence": 0.0, "conduction": 3.11}, "amorphous SiO₂": {"valence": -0.74, "conduction": 7.75}}, "r²SCAN": {"GaN": {"valence": 0.0, "conduction": 2.36}, "amorphous SiO₂": {"valence": -0.61, "conduction": 5.75}}, "G₀W₀ from HSE06, in the bulk crystal, on HSE06's scale, with no like correction to the defect's levels": {"known_error": "G₀W₀'s edges aren't shown to be better than the hybrids'. It has no vertex terms or vibrations, its gap of Si is 1.41 eV, or 26% over the 1.12 measured at room temperature, and a start from r²SCAN made seven crystals' gaps 6 to 15% narrower.", "GaN": {"valence": -0.8, "conduction": 3.11}}}, "lowest held charges as the Fermi level rises through the gap of GaN": {"HSE06": ["+3", "+2", "0", "−1", "−2", "−3"], "HISS": ["+4", "+3", "+2", "0", "−1", "−2", "−3"], "TASK": ["+3", "0", "−1", "−2", "−3"], "r²SCAN": ["+3", "0", "−1", "−2", "−3"]}, "charge_transition_levels": [{"charges": "+4/+3", "eV": {"HSE06": -0.22, "HISS": 0.21, "TASK": -0.14, "r²SCAN": -0.57}, "against GaN": {"under the valence edge": ["HSE06", "TASK", "r²SCAN"], "in the gap": ["HISS"]}, "in_HSE06": {"both_charges_can_be_the_lowest": true, "mass_weighted_distortion_angstrom_root_u": 15.6, "note": "The two charges differ in their bonds, so the distortion and any relaxation energy include that rebonding, which may have a barrier.", "from the edges of GaN, eV": {"over_valence": -0.22, "under_conduction": 3.43}, "from the edges of amorphous SiO₂, eV": {"over_valence": 0.67, "under_conduction": 6.8}, "at the fixed atoms of charge +4": {"vertical_level_eV": 1.02}, "eV in a cell of twice the area": -0.29}}, {"charges": "+3/+2", "eV": {"HSE06": 0.97, "HISS": 1.23, "TASK": 0.48, "r²SCAN": 0.39}, "against GaN": {"in the gap": ["HSE06", "HISS", "TASK", "r²SCAN"]}, "in_HSE06": {"both_charges_can_be_the_lowest": true, "mass_weighted_distortion_angstrom_root_u": 4.9, "note": "The two charges differ in their bonds, so the distortion and any relaxation energy include that rebonding, which may have a barrier.", "from the edges of GaN, eV": {"over_valence": 0.97, "under_conduction": 2.25}, "from the edges of amorphous SiO₂, eV": {"over_valence": 1.86, "under_conduction": 5.61}, "at the fixed atoms of charge +3": {"vertical_level_eV": 2.09, "relaxation_energy_eV": 1.12}, "at the fixed atoms of charge +2": {"vertical_level_eV": -0.13, "relaxation_energy_eV": 1.09}, "eV in a cell of twice the area": 0.94}}, {"charges": "+3/0", "eV": {"HSE06": 1.11, "HISS": 1.33, "TASK": 0.41, "r²SCAN": 0.36}, "against GaN": {"in the gap": ["HSE06", "HISS", "TASK", "r²SCAN"]}}, {"charges": "+2/+1", "eV": {"HSE06": 1.19, "HISS": 1.49, "TASK": 0.45, "r²SCAN": 0.56}, "against GaN": {"in the gap": ["HSE06", "HISS", "TASK", "r²SCAN"]}, "in_HSE06": {"both_charges_can_be_the_lowest": false, "mass_weighted_distortion_angstrom_root_u": 13.7, "note": "The two charges differ in their bonds, so the distortion and any relaxation energy include that rebonding, which may have a barrier.", "from the edges of GaN, eV": {"over_valence": 1.19, "under_conduction": 2.02}, "from the edges of amorphous SiO₂, eV": {"over_valence": 2.08, "under_conduction": 5.39}, "at the fixed atoms of charge +2": {"vertical_level_eV": 2.78, "relaxation_energy_eV": 1.58}, "at the fixed atoms of charge +1": {"vertical_level_eV": 0.29, "relaxation_energy_eV": 0.9}, "eV in a cell of twice the area": 1.07}}, {"charges": "+2/0", "eV": {"HSE06": 1.18, "HISS": 1.38, "TASK": 0.37, "r²SCAN": 0.35}, "against GaN": {"in the gap": ["HSE06", "HISS", "TASK", "r²SCAN"]}, "in_HSE06": {"both_charges_can_be_the_lowest": true, "mass_weighted_distortion_angstrom_root_u": 13.3, "note": "The two charges differ in their bonds, so the distortion and any relaxation energy include that rebonding, which may have a barrier.", "from the edges of GaN, eV": {"over_valence": 1.18, "under_conduction": 2.03}, "from the edges of amorphous SiO₂, eV": {"over_valence": 2.07, "under_conduction": 5.4}, "eV in a cell of twice the area": 1.16}}, {"charges": "+1/0", "eV": {"HSE06": 1.16, "HISS": 1.27, "TASK": 0.28, "r²SCAN": 0.14}, "against GaN": {"in the gap": ["HSE06", "HISS", "TASK", "r²SCAN"]}, "in_HSE06": {"both_charges_can_be_the_lowest": false, "mass_weighted_distortion_angstrom_root_u": 9.7, "note": "The two charges differ in their bonds, so the distortion and any relaxation energy include that rebonding, which may have a barrier.", "from the edges of GaN, eV": {"over_valence": 1.16, "under_conduction": 2.05}, "from the edges of amorphous SiO₂, eV": {"over_valence": 2.05, "under_conduction": 5.42}, "at the fixed atoms of charge +1": {"vertical_level_eV": 2.7, "relaxation_energy_eV": 1.54}, "at the fixed atoms of charge 0": {"vertical_level_eV": 0.35, "relaxation_energy_eV": 0.81}, "eV in a cell of twice the area": 1.26}}, {"charges": "0/−1", "eV": {"HSE06": 1.37, "HISS": 1.63, "TASK": 0.86, "r²SCAN": 0.92}, "against GaN": {"in the gap": ["HSE06", "HISS", "TASK", "r²SCAN"]}, "in_HSE06": {"both_charges_can_be_the_lowest": true, "mass_weighted_distortion_angstrom_root_u": 2.3, "from the edges of GaN, eV": {"over_valence": 1.37, "under_conduction": 1.84}, "from the edges of amorphous SiO₂, eV": {"over_valence": 2.26, "under_conduction": 5.21}, "at the fixed atoms of charge 0": {"vertical_level_eV": 2.0, "relaxation_energy_eV": 0.63}, "at the fixed atoms of charge −1": {"vertical_level_eV": 0.85, "relaxation_energy_eV": 0.52}, "eV in a cell of twice the area": 1.38}}, {"charges": "−1/−2", "eV": {"HSE06": 1.89, "HISS": 2.36, "TASK": 1.38, "r²SCAN": 1.42}, "against GaN": {"in the gap": ["HSE06", "HISS", "TASK", "r²SCAN"]}, "in_HSE06": {"both_charges_can_be_the_lowest": true, "mass_weighted_distortion_angstrom_root_u": 1.9, "from the edges of GaN, eV": {"over_valence": 1.89, "under_conduction": 1.32}, "from the edges of amorphous SiO₂, eV": {"over_valence": 2.79, "under_conduction": 4.69}, "at the fixed atoms of charge −1": {"vertical_level_eV": 2.53, "relaxation_energy_eV": 0.64}, "at the fixed atoms of charge −2": {"vertical_level_eV": 1.33, "relaxation_energy_eV": 0.57}, "eV in a cell of twice the area": 1.9}}, {"charges": "−2/−3", "eV": {"HSE06": 2.42, "HISS": 2.91, "TASK": 1.93, "r²SCAN": 1.93}, "against GaN": {"in the gap": ["HSE06", "HISS", "TASK", "r²SCAN"]}, "in_HSE06": {"both_charges_can_be_the_lowest": true, "mass_weighted_distortion_angstrom_root_u": 1.9, "from the edges of GaN, eV": {"over_valence": 2.42, "under_conduction": 0.79}, "from the edges of amorphous SiO₂, eV": {"over_valence": 3.32, "under_conduction": 4.15}, "at the fixed atoms of charge −2": {"vertical_level_eV": 3.13, "relaxation_energy_eV": 0.71}, "at the fixed atoms of charge −3": {"vertical_level_eV": 1.82, "relaxation_energy_eV": 0.61}, "eV in a cell of twice the area": 2.37}}], "U = E(q+1) + E(q−1) − 2E(q), in eV, by q": {"+3": {"HSE06": 1.19, "HISS": 1.02, "TASK": 0.62, "r²SCAN": 0.96}, "+2": {"HSE06": 0.23, "HISS": 0.26, "TASK": -0.03}, "+1": {"HSE06": -0.03, "HISS": -0.22, "r²SCAN": -0.41}, "0": {"HSE06": 0.2, "HISS": 0.36, "TASK": 0.58, "r²SCAN": 0.78}, "−1": {"HSE06": 0.53, "HISS": 0.73, "TASK": 0.52, "r²SCAN": 0.49}, "−2": {"HSE06": 0.53, "HISS": 0.55, "TASK": 0.56, "r²SCAN": 0.51}}, "charge_states": [{"charge": "+4", "formation_energy_eV": {"HSE06": 4.65, "HISS": 3.87, "r²SCAN": 6.83}, "in_HSE06": {"net_spin_moment_mu_B": 1, "atoms": [{"atom": "N107", "bonds_angstrom": {"Ga114": 1.861, "Ga113": 1.87, "Ga82": 1.902}, "bond_angles_degrees": [113.8, 114.6, 116.3], "iao_charge": -0.89, "iao_charge_in_the_clean_stack": -0.86}, {"atom": "N120", "bonds_angstrom": {"N119": 1.102}, "iao_charge": 0.12, "iao_charge_in_the_clean_stack": -0.85}, {"atom": "N88", "bonds_angstrom": {"Ga70": 1.934, "Ga86": 1.939, "Ga69": 1.94}, "bond_angles_degrees": [114.4, 114.7, 115.2], "iao_charge": -0.59, "iao_charge_in_the_clean_stack": -0.85}, {"atom": "N119", "bonds_angstrom": {"N120": 1.102}, "iao_charge": 0.0, "iao_charge_in_the_clean_stack": -0.85}, {"atom": "Ga99", "bonds_angstrom": {"N87": 1.863, "N100": 1.878, "N128": 1.896}, "bond_angles_degrees": [115.0, 118.5, 118.6], "iao_charge": 0.9, "iao_charge_in_the_clean_stack": 0.85}, {"atom": "Ga106", "bonds_angstrom": {"N95": 1.851, "N108": 1.871, "N127": 1.885}, "bond_angles_degrees": [116.9, 118.1, 119.5], "iao_charge": 0.93, "iao_charge_in_the_clean_stack": 0.86}, {"atom": "Ga117", "bonds_angstrom": {"N98": 1.862, "N130": 1.867, "N103": 1.88}, "bond_angles_degrees": [117.7, 118.1, 119.3], "iao_charge": 0.87, "iao_charge_in_the_clean_stack": 0.84}, {"atom": "Ga118", "bonds_angstrom": {"N135": 1.859, "N104": 1.861, "N103": 1.867}, "bond_angles_degrees": [117.4, 118.1, 121.7], "iao_charge": 0.9, "iao_charge_in_the_clean_stack": 0.85}], "distances_across_the_defect_angstrom": {"N120–N119": 1.1, "N107–N120": 2.44, "N120–N88": 2.91, "N107–N119": 2.99, "N88–N119": 3.1, "N107–N88": 3.55}, "new_bonds_angstrom": {"N119–N120": 1.1, "Ga131–O200": 2.02, "Ga137–O219": 2.13}, "broken_bonds_angstrom": {"Ga99–N119": 2.56, "Ga106–N120": 3.74, "Ga117–N119": 2.47, "Ga118–N120": 3.28, "N119–Ga131": 3.38, "N120–Ga137": 3.4}, "largest_move_of_a_host_atom_angstrom": {"within 5 Å": 1.74, "beyond": 0.44}, "hirshfeld_spins": {"N88": 0.74}, "hyperfine_couplings_MHz": [{"atom": "Ga70", "isotope": "Ga-69", "isotropic": -123.1, "principal_values": [-125.7, -123.0, -120.7]}, {"atom": "Ga69", "isotope": "Ga-69", "isotropic": -114.3, "principal_values": [-116.5, -113.4, -113.0]}, {"atom": "N88", "isotope": "N-14", "isotropic": 31.6, "principal_values": [-7.1, -7.0, 108.9]}, {"atom": "Ga86", "isotope": "Ga-69", "isotropic": -100.3, "principal_values": [-107.5, -103.0, -90.4]}], "localised_orbitals": [{"eV": -1.23, "spin": "up", "filling": 1.0, "share_on_the_near_atoms": 0.38, "largest_shares": {"N107": 0.28, "N84": 0.05}}, {"eV": -1.22, "spin": "down", "filling": 1.0, "share_on_the_near_atoms": 0.43, "largest_shares": {"N107": 0.32, "N84": 0.05}}, {"eV": 0.82, "spin": "down", "filling": 0.0, "share_on_the_near_atoms": 0.81, "largest_shares": {"N88": 0.65}}, {"eV": 1.51, "spin": "up", "filling": 0.0, "share_on_the_near_atoms": 0.79, "largest_shares": {"N120": 0.29, "N119": 0.2, "Ga118": 0.08, "Ga117": 0.06}}, {"eV": 1.53, "spin": "down", "filling": 0.0, "share_on_the_near_atoms": 0.79, "largest_shares": {"N120": 0.28, "N119": 0.2, "Ga118": 0.07, "Ga117": 0.05}}], "included_correction_for_periodic_images_eV": 1.52, "near_atoms_angstrom": {"N120": [-0.07, -0.19, 0.68], "N119": [-1.12, -0.53, 0.69], "N107": [0.01, 2.13, -0.08], "N88": [0.01, -0.72, -2.19], "Ga113": [-1.54, 2.56, 0.88], "Ga114": [1.59, 2.58, 0.81], "Ga82": [0.0, 2.56, -1.93], "N103": [0.0, -3.27], "Ga70": [1.64, 0.04, -2.89], "Ga69": [-1.62, 0.03, -2.92], "Ga86": [0.0, -2.66, -2.04], "Ga99": [-3.41, 0.13, -0.24], "Ga117": [-1.59, -2.95, 0.78], "Ga118": [1.6, -3.01, 0.74], "Ga106": [3.53, 0.16, -0.3], "N100": [-3.16, 1.98, -0.06], "N87": [-3.16, -0.65, -1.92], "N108": [3.22, 1.99, -0.09], "N95": [3.21, -0.64, -1.94], "Ga137": [1.66, 0.39, 3.55], "Ga131": [-1.55, 0.39, 3.92], "N135": [1.58, -3.1, 2.6], "N130": [-1.58, -3.08, 2.65], "N98": [-3.21, -3.22, -0.11], "N104": [3.25, -3.2, -0.11], "N128": [-4.69, -0.62, 0.93], "N127": [4.81, -0.62, 0.84]}}, "change of HSE06's formation energy in a cell of twice the area, eV": 0.12, "higher_forms_without_the_electronic_search": {"r²SCAN": [{"eV_higher": 0.03, "net_spin_moment_mu_B": 1, "new_bonds_angstrom": {"N88–N119": 1.38, "N107–N119": 1.29, "Ga131–O200": 2.07}, "broken_bonds_angstrom": {"Ga99–N119": 3.06, "N107–Ga114": 2.84, "Ga117–N119": 3.58, "N119–Ga131": 4.55}}, {"eV_higher": 0.11, "net_spin_moment_mu_B": 1, "new_bonds_angstrom": {"N88–N119": 1.13, "Ga131–O200": 2.07}, "broken_bonds_angstrom": {"Ga69–N88": 3.46, "Ga70–N88": 3.7, "Ga86–N88": 3.51, "Ga117–N119": 2.41, "N119–Ga131": 3.6}}, {"eV_higher": 0.15, "net_spin_moment_mu_B": 1, "new_bonds_angstrom": {"N88–N119": 1.25, "N88–N120": 1.38, "Ga131–O200": 2.07}, "broken_bonds_angstrom": {"Ga69–N88": 4.0, "Ga70–N88": 3.94, "Ga86–N88": 3.78, "N119–Ga131": 3.5}}, {"eV_higher": 0.35, "net_spin_moment_mu_B": 1, "new_bonds_angstrom": {"N107–N119": 1.14, "Ga131–O200": 2.07}, "broken_bonds_angstrom": {"Ga82–N107": 3.8, "Ga99–N119": 2.37, "N107–Ga113": 2.95, "N107–Ga114": 3.49, "N119–Ga131": 3.45}}, {"eV_higher": 0.41, "net_spin_moment_mu_B": 1, "new_bonds_angstrom": {"N107–N119": 1.25, "N107–N120": 1.44, "Ga131–O200": 2.07}, "broken_bonds_angstrom": {"Ga82–N107": 3.96, "N107–Ga113": 3.19, "N107–Ga114": 3.36, "N119–Ga131": 3.45}}, {"eV_higher": 0.79, "net_spin_moment_mu_B": 1, "new_bonds_angstrom": {"N88–N120": 1.37, "N107–N120": 1.29, "Ga137–O219": 2.2}, "broken_bonds_angstrom": {"Ga106–N120": 3.11, "N107–Ga113": 2.78, "Ga118–N120": 3.61, "N120–Ga137": 4.19}}]}}, {"charge": "+3", "formation_energy_eV": {"HSE06": 4.43, "HISS": 4.08, "r²SCAN": 6.26}, "in_HSE06": {"net_spin_moment_mu_B": 0, "atoms": [{"atom": "N107", "bonds_angstrom": {"N119": 1.264, "Ga82": 2.025, "Ga113": 2.068}, "bond_angles_degrees": [111.1, 116.4, 119.2], "iao_charge": -0.36, "iao_charge_in_the_clean_stack": -0.86}, {"atom": "N120", "bonds_angstrom": {"Ga118": 1.87, "Ga137": 1.881, "Ga106": 1.889}, "bond_angles_degrees": [107.0, 114.4, 114.5], "iao_charge": -0.92, "iao_charge_in_the_clean_stack": -0.85}, {"atom": "N88", "bonds_angstrom": {"N119": 1.384, "Ga70": 2.069, "Ga69": 2.07, "Ga86": 2.118}, "bond_angles_degrees": [97.9, 101.2, 102.8, 107.6, 120.6, 124.2], "iao_charge": -0.51, "iao_charge_in_the_clean_stack": -0.85}, {"atom": "N119", "bonds_angstrom": {"N107": 1.264, "N88": 1.384}, "bond_angles_degrees": [120.0], "iao_charge": 0.1, "iao_charge_in_the_clean_stack": -0.85}, {"atom": "Ga99", "bonds_angstrom": {"N87": 1.859, "N128": 1.873, "N100": 1.879}, "bond_angles_degrees": [115.8, 117.1, 119.3], "iao_charge": 0.9, "iao_charge_in_the_clean_stack": 0.85}, {"atom": "Ga114", "bonds_angstrom": {"N139": 1.854, "N108": 1.859, "N116": 1.902}, "bond_angles_degrees": [114.2, 116.3, 120.9], "iao_charge": 0.91, "iao_charge_in_the_clean_stack": 0.86}, {"atom": "Ga117", "bonds_angstrom": {"N130": 1.852, "N103": 1.865, "N98": 1.875}, "bond_angles_degrees": [116.7, 117.1, 118.4], "iao_charge": 0.89, "iao_charge_in_the_clean_stack": 0.84}, {"atom": "Ga131", "bonds_angstrom": {"N132": 1.947, "N155": 1.957, "N148": 2.003, "O200": 2.085}, "bond_angles_degrees": [74.6, 85.9, 116.5, 118.5, 120.0, 130.2], "iao_charge": 0.94, "iao_charge_in_the_clean_stack": 0.88}], "distances_across_the_defect_angstrom": {"N107–N119": 1.26, "N88–N119": 1.38, "N107–N88": 2.29, "N120–N119": 2.84, "N107–N120": 3.26, "N120–N88": 3.31}, "new_bonds_angstrom": {"N88–N119": 1.38, "N107–N119": 1.26, "Ga131–O200": 2.08}, "broken_bonds_angstrom": {"Ga99–N119": 2.97, "N107–Ga114": 2.94, "Ga117–N119": 3.59, "N119–Ga131": 4.55}, "largest_move_of_a_host_atom_angstrom": {"within 5 Å": 2.1, "beyond": 0.51}, "localised_orbitals": [{"eV": -0.66, "spin": "both", "filling": 1.0, "share_on_the_near_atoms": 0.75, "largest_shares": {"N120": 0.59}}, {"eV": 1.86, "spin": "both", "filling": 0.0, "share_on_the_near_atoms": 0.8, "largest_shares": {"N119": 0.3, "N107": 0.2, "N88": 0.07, "Ga114": 0.07}}, {"eV": 2.34, "spin": "both", "filling": 0.0, "share_on_the_near_atoms": 0.54, "largest_shares": {"Ga117": 0.2, "Ga99": 0.12, "N119": 0.08, "N98": 0.05}}], "included_correction_for_periodic_images_eV": 0.76, "near_atoms_angstrom": {"N119": [-0.49, 0.2, -0.6], "N107": [-0.33, 1.44, -0.46], "N88": [-0.08, -0.43, -1.76], "N120": [1.67, -0.64, 1.03], "Ga113": [-1.6, 2.39, 0.87], "Ga118": [1.63, -2.51, 0.87], "Ga106": [3.13, -0.03, 0.0], "Ga86": [-0.03, -2.54, -1.89], "Ga70": [1.63, 0.08, -2.81], "N103": [0.04, -3.25, -0.09], "Ga137": [1.65, -0.02, 2.8], "Ga82": [-0.01, 2.59, -2.1], "Ga69": [-1.7, 0.06, -2.95], "Ga117": [-1.57, -2.92, 0.81], "Ga114": [1.9, 2.64, 1.02], "Ga99": [-3.44, 0.09, -0.27], "N132": [-1.52, 1.84, 2.69], "N139": [1.62, 1.94, 2.71], "N100": [-3.2, 1.95, -0.11], "N108": [3.22, 1.95, -0.1], "N87": [-3.2, -0.65, -1.95], "Ga131": [-1.5, 0.26, 3.84], "N155": [0.19, -0.64, 4.22], "N130": [-1.57, -3.18, 2.64], "N98": [-3.18, -3.25, -0.1], "N128": [-4.69, -0.67, 0.9], "N116": [1.63, 4.52, 0.83], "N148": [-3.2, -0.79, 3.93], "O200": [-2.76, 1.35, 5.09]}}, "change of HSE06's formation energy in a cell of twice the area, eV": 0.05, "higher_forms_without_the_electronic_search": {"HSE06": [{"eV_higher": 0.65, "net_spin_moment_mu_B": 0, "new_bonds_angstrom": {"N119–N120": 1.11, "Ga131–O200": 2.04, "Ga137–O219": 2.14}, "broken_bonds_angstrom": {"Ga99–N119": 2.41, "Ga106–N120": 3.83, "Ga117–N119": 2.44, "Ga118–N120": 3.29, "N119–Ga131": 3.29, "N120–Ga137": 3.57}}], "r²SCAN": [{"eV_higher": 0.49, "net_spin_moment_mu_B": 0, "new_bonds_angstrom": {"N119–N120": 1.15, "Ga131–O200": 2.05, "Ga137–O219": 2.17}, "broken_bonds_angstrom": {"Ga106–N120": 3.85, "Ga118–N120": 3.32, "N119–Ga131": 3.37, "N120–Ga137": 3.73}}, {"eV_higher": 0.6, "net_spin_moment_mu_B": 0, "new_bonds_angstrom": {"N107–N119": 1.15, "Ga131–O200": 2.1}, "broken_bonds_angstrom": {"Ga82–N107": 3.71, "N107–Ga113": 3.02, "N107–Ga114": 3.63, "N119–Ga131": 3.34}}, {"eV_higher": 0.67, "net_spin_moment_mu_B": 0, "new_bonds_angstrom": {"N88–N119": 1.27, "N88–N120": 1.5, "Ga131–O200": 2.15}, "broken_bonds_angstrom": {"Ga69–N88": 3.68, "Ga70–N88": 3.64, "Ga86–N88": 3.4, "N119–Ga131": 3.28}}, {"eV_higher": 0.71, "net_spin_moment_mu_B": 0, "new_bonds_angstrom": {"N107–N120": 1.49, "N119–N120": 1.26, "Ga131–O200": 2.07, "Ga137–O219": 2.18}, "broken_bonds_angstrom": {"Ga106–N120": 3.76, "Ga118–N120": 3.6, "N119–Ga131": 3.42, "N120–Ga137": 3.64}}, {"eV_higher": 1.04, "net_spin_moment_mu_B": 2, "new_bonds_angstrom": {"N119–N120": 1.24}, "broken_bonds_angstrom": {"Ga99–N119": 3.46, "Ga106–N120": 3.53}}, {"eV_higher": 1.24, "net_spin_moment_mu_B": 0, "new_bonds_angstrom": {"N119–N120": 1.24}, "broken_bonds_angstrom": {"Ga99–N119": 3.46, "Ga106–N120": 3.54}}, {"eV_higher": 2.55, "net_spin_moment_mu_B": 0, "new_bonds_angstrom": {"N115–Ga117": 2.02, "N119–N130": 1.24, "Ga147–O227": 2.24}, "broken_bonds_angstrom": {"Ga99–N119": 2.36, "Ga113–N115": 3.06, "Ga117–N119": 2.75, "Ga129–N130": 3.74, "N130–Ga147": 3.71}}]}}, {"charge": "+2", "formation_energy_eV": {"HSE06": 5.4, "HISS": 5.3, "r²SCAN": 6.65}, "in_HSE06": {"net_spin_moment_mu_B": 1, "atoms": [{"atom": "N107", "bonds_angstrom": {"N119": 1.437, "Ga82": 1.986, "Ga113": 2.003, "Ga114": 2.165}, "bond_angles_degrees": [98.8, 104.1, 105.4, 109.3, 110.2, 127.8], "iao_charge": -0.52, "iao_charge_in_the_clean_stack": -0.86}, {"atom": "N120", "bonds_angstrom": {"Ga118": 1.864, "Ga137": 1.876, "Ga106": 1.89}, "bond_angles_degrees": [108.2, 115.0, 115.4], "iao_charge": -0.91, "iao_charge_in_the_clean_stack": -0.85}, {"atom": "N88", "bonds_angstrom": {"N119": 1.429, "Ga69": 2.015, "Ga70": 2.033, "Ga86": 2.142}, "bond_angles_degrees": [99.4, 100.4, 101.1, 107.9, 120.5, 124.8], "iao_charge": -0.52, "iao_charge_in_the_clean_stack": -0.85}, {"atom": "N119", "bonds_angstrom": {"N88": 1.429, "N107": 1.437}, "bond_angles_degrees": [118.4], "iao_charge": -0.05, "iao_charge_in_the_clean_stack": -0.85}, {"atom": "Ga99", "bonds_angstrom": {"N87": 1.863, "N100": 1.878, "N128": 1.894}, "bond_angles_degrees": [114.7, 116.7, 117.1], "iao_charge": 0.89, "iao_charge_in_the_clean_stack": 0.85}, {"atom": "Ga117", "bonds_angstrom": {"N130": 1.853, "N103": 1.861, "N98": 1.875}, "bond_angles_degrees": [116.7, 117.4, 118.5], "iao_charge": 0.9, "iao_charge_in_the_clean_stack": 0.84}, {"atom": "Ga131", "bonds_angstrom": {"N132": 1.946, "N155": 1.964, "N148": 2.005, "O200": 2.108}, "bond_angles_degrees": [74.1, 85.7, 116.2, 117.7, 121.4, 129.8], "iao_charge": 0.94, "iao_charge_in_the_clean_stack": 0.88}], "distances_across_the_defect_angstrom": {"N88–N119": 1.43, "N107–N119": 1.44, "N107–N88": 2.46, "N120–N119": 2.83, "N107–N120": 3.23, "N120–N88": 3.29}, "new_bonds_angstrom": {"N88–N119": 1.43, "N107–N119": 1.44, "Ga131–O200": 2.11}, "broken_bonds_angstrom": {"Ga99–N119": 2.9, "Ga117–N119": 3.63, "N119–Ga131": 4.44}, "largest_move_of_a_host_atom_angstrom": {"within 5 Å": 2.07, "beyond": 0.49}, "hirshfeld_spins": {"N119": 0.58, "N88": 0.1}, "hyperfine_couplings_MHz": [{"atom": "Ga114", "isotope": "Ga-69", "isotropic": 169.4, "principal_values": [156.4, 156.8, 195.1]}, {"atom": "Ga69", "isotope": "Ga-69", "isotropic": 163.7, "principal_values": [151.6, 153.4, 186.3]}, {"atom": "N119", "isotope": "N-14", "isotropic": 54.1, "principal_values": [16.2, 16.2, 129.9]}, {"atom": "N88", "isotope": "N-14", "isotropic": 0.7, "principal_values": [-4.5, -3.7, 10.4]}], "localised_orbitals": [{"eV": -0.36, "spin": "up", "filling": 1.0, "share_on_the_near_atoms": 0.66, "largest_shares": {"N120": 0.39, "N119": 0.07, "N107": 0.06}}, {"eV": -0.2, "spin": "down", "filling": 1.0, "share_on_the_near_atoms": 0.77, "largest_shares": {"N120": 0.61}}, {"eV": 0.04, "spin": "up", "filling": 1.0, "share_on_the_near_atoms": 0.81, "largest_shares": {"N119": 0.29, "N120": 0.2, "N88": 0.1, "N107": 0.09}}, {"eV": 2.56, "spin": "down", "filling": 0.0, "share_on_the_near_atoms": 0.64, "largest_shares": {"N119": 0.19, "Ga99": 0.18, "Ga117": 0.12, "N128": 0.04}}, {"eV": 2.6, "spin": "up", "filling": 0.0, "share_on_the_near_atoms": 0.55, "largest_shares": {"Ga117": 0.21, "Ga99": 0.18, "N119": 0.06, "N128": 0.06}}, {"eV": 2.79, "spin": "down", "filling": 0.0, "share_on_the_near_atoms": 0.73, "largest_shares": {"N119": 0.34, "Ga117": 0.1, "N88": 0.06}}], "included_correction_for_periodic_images_eV": 0.33, "near_atoms_angstrom": {"N119": [-0.47, 0.27, -0.51], "N107": [-0.1, 1.64, -0.3], "N88": [-0.07, -0.37, -1.72], "N120": [1.72, -0.68, 1.03], "Ga113": [-1.56, 2.42, 0.83], "Ga114": [1.61, 2.4, 0.8], "Ga86": [-0.02, -2.5, -1.87], "Ga118": [1.64, -2.53, 0.86], "Ga106": [3.17, -0.05, -0.01], "Ga70": [1.62, 0.08, -2.76], "N103": [0.03, -3.24, -0.09], "Ga137": [1.66, -0.04, 2.79], "Ga82": [-0.02, 2.6, -2.03], "Ga69": [-1.65, 0.07, -2.89], "Ga99": [-3.35, 0.1, -0.25], "Ga117": [-1.57, -2.93, 0.81], "N132": [-1.54, 1.83, 2.66], "N100": [-3.19, 1.96, -0.12], "N87": [-3.19, -0.65, -1.95], "Ga131": [-1.5, 0.26, 3.81], "N155": [0.18, -0.67, 4.21], "N130": [-1.58, -3.19, 2.64], "N98": [-3.18, -3.25, -0.1], "N128": [-4.65, -0.67, 0.89], "N148": [-3.2, -0.8, 3.93], "O200": [-2.78, 1.35, 5.08]}}, "change of HSE06's formation energy in a cell of twice the area, eV": 0.03, "higher_forms_without_the_electronic_search": {"r²SCAN": [{"eV_higher": 0.21, "net_spin_moment_mu_B": 1, "new_bonds_angstrom": {"N119–N120": 1.24}, "broken_bonds_angstrom": {"Ga99–N119": 3.47, "Ga106–N120": 3.54}}, {"eV_higher": 0.25, "net_spin_moment_mu_B": 1, "new_bonds_angstrom": {"N88–N119": 1.15, "Ga131–O200": 2.13}, "broken_bonds_angstrom": {"Ga69–N88": 3.15, "Ga70–N88": 3.55, "Ga86–N88": 3.22, "N119–Ga131": 3.41}}, {"eV_higher": 0.4, "net_spin_moment_mu_B": 1, "new_bonds_angstrom": {"N107–N119": 1.15, "Ga131–O200": 2.11}, "broken_bonds_angstrom": {"Ga82–N107": 3.56, "N107–Ga113": 2.85, "N107–Ga114": 3.49, "N119–Ga131": 3.31}}, {"eV_higher": 0.49, "net_spin_moment_mu_B": 1, "new_bonds_angstrom": {"N88–N119": 1.26, "N88–N120": 1.31, "Ga131–O200": 2.1}, "broken_bonds_angstrom": {"Ga69–N88": 3.96, "Ga70–N88": 4.09, "Ga86–N88": 3.76, "Ga106–N120": 2.99, "N119–Ga131": 3.41}}, {"eV_higher": 0.65, "net_spin_moment_mu_B": 1, "new_bonds_angstrom": {"N119–N120": 1.15, "Ga131–O200": 2.07, "Ga137–O219": 2.3}, "broken_bonds_angstrom": {"Ga106–N120": 3.63, "Ga118–N120": 3.11, "N119–Ga131": 3.36, "N120–Ga137": 3.69}}, {"eV_higher": 0.82, "net_spin_moment_mu_B": 1, "new_bonds_angstrom": {"N107–N119": 1.3, "N107–N120": 1.34}, "broken_bonds_angstrom": {"Ga82–N107": 3.84, "Ga99–N119": 2.45, "Ga106–N120": 2.37, "N107–Ga113": 3.38, "N107–Ga114": 3.41}}, {"eV_higher": 1.06, "net_spin_moment_mu_B": 1, "new_bonds_angstrom": {"N88–N120": 1.37, "N107–N120": 1.31}, "broken_bonds_angstrom": {"Ga106–N120": 3.31, "N107–Ga114": 2.38, "Ga118–N120": 3.49, "N120–Ga137": 3.75}}]}}, {"charge": "+1", "formation_energy_eV": {"HSE06": 6.59, "HISS": 6.79, "r²SCAN": 7.2}, "in_HSE06": {"net_spin_moment_mu_B": 0, "atoms": [{"atom": "N107", "bonds_angstrom": {"Ga113": 1.845, "Ga114": 1.847, "Ga82": 1.87}, "bond_angles_degrees": [112.5, 114.4, 115.2], "iao_charge": -0.92, "iao_charge_in_the_clean_stack": -0.86}, {"atom": "N120", "bonds_angstrom": {"N119": 1.231, "Ga137": 2.056, "Ga118": 2.143}, "bond_angles_degrees": [114.3, 115.3, 117.5], "iao_charge": -0.21, "iao_charge_in_the_clean_stack": -0.85}, {"atom": "N88", "bonds_angstrom": {"Ga86": 1.865, "Ga70": 1.866, "Ga69": 1.866}, "bond_angles_degrees": [109.6, 111.6, 112.0], "iao_charge": -0.92, "iao_charge_in_the_clean_stack": -0.85}, {"atom": "N119", "bonds_angstrom": {"N120": 1.231, "Ga117": 2.125, "Ga131": 2.156}, "bond_angles_degrees": [113.8, 114.8, 119.5], "iao_charge": -0.21, "iao_charge_in_the_clean_stack": -0.85}, {"atom": "Ga99", "bonds_angstrom": {"N87": 1.852, "N100": 1.866, "N128": 1.894}, "bond_angles_degrees": [115.0, 118.4, 119.1], "iao_charge": 0.92, "iao_charge_in_the_clean_stack": 0.85}, {"atom": "Ga106", "bonds_angstrom": {"N95": 1.849, "N108": 1.865, "N127": 1.89}, "bond_angles_degrees": [116.2, 117.2, 119.8], "iao_charge": 0.93, "iao_charge_in_the_clean_stack": 0.86}], "distances_across_the_defect_angstrom": {"N120–N119": 1.23, "N107–N88": 3.36, "N107–N120": 3.4, "N107–N119": 3.44, "N120–N88": 3.54, "N88–N119": 3.61}, "new_bonds_angstrom": {"N119–N120": 1.23}, "broken_bonds_angstrom": {"Ga99–N119": 3.49, "Ga106–N120": 3.55}, "largest_move_of_a_host_atom_angstrom": {"within 5 Å": 1.18, "beyond": 0.2}, "localised_orbitals": [{"eV": -0.37, "spin": "both", "filling": 1.0, "share_on_the_near_atoms": 0.61, "largest_shares": {"N119": 0.21, "N120": 0.21, "Ga117": 0.04, "Ga137": 0.04}}, {"eV": -0.06, "spin": "both", "filling": 1.0, "share_on_the_near_atoms": 0.64, "largest_shares": {"N107": 0.36, "N88": 0.18}}, {"eV": 0.43, "spin": "both", "filling": 1.0, "share_on_the_near_atoms": 0.75, "largest_shares": {"N88": 0.4, "N107": 0.25}}, {"eV": 2.47, "spin": "both", "filling": 0.0, "share_on_the_near_atoms": 0.81, "largest_shares": {"N119": 0.32, "N120": 0.32, "Ga99": 0.05}}], "included_correction_for_periodic_images_eV": 0.13, "near_atoms_angstrom": {"N120": [0.61, -0.91, 1.48], "N119": [-0.62, -0.91, 1.55], "N107": [0.01, 2.05, -0.07], "N88": [0.0, -0.7, -2.0], "Ga113": [-1.52, 2.49, 0.86], "Ga114": [1.55, 2.53, 0.83], "Ga82": [0.0, 2.53, -1.88], "Ga117": [-1.51, -2.7, 0.82], "Ga118": [1.5, -2.72, 0.78], "Ga70": [1.53, -0.02, -2.82], "Ga69": [-1.52, -0.02, -2.84], "Ga86": [-0.01, -2.57, -1.99], "N103": [-0.01, -3.34, -0.16], "Ga137": [1.53, 0.06, 3.05], "Ga99": [-3.41, 0.12, -0.28], "Ga106": [3.49, 0.13, -0.3], "Ga131": [-1.45, 0.04, 3.3], "N100": [-3.17, 1.96, -0.09], "N108": [3.21, 1.96, -0.09], "N87": [-3.17, -0.66, -1.94], "N95": [3.21, -0.65, -1.96], "N128": [-4.7, -0.65, 0.89], "N127": [4.8, -0.65, 0.81]}}, "change of HSE06's formation energy in a cell of twice the area, eV": -0.09, "higher_forms_without_the_electronic_search": {"HSE06": [{"net_spin_moment_mu_B": 0, "new_bonds_angstrom": {"N107–N119": 1.13, "Ga131–O200": 2.1}, "broken_bonds_angstrom": {"Ga82–N107": 3.45, "Ga99–N119": 2.36, "N107–Ga113": 2.78, "N107–Ga114": 3.38, "N119–Ga131": 3.27}}], "r²SCAN": [{"eV_higher": 0.07, "net_spin_moment_mu_B": 0, "new_bonds_angstrom": {"N88–N107": 1.37, "N107–N119": 1.27, "Ga131–O200": 2.14}, "broken_bonds_angstrom": {"Ga82–N107": 2.94, "N107–Ga113": 3.12, "N107–Ga114": 3.82, "N119–Ga131": 3.76}}, {"eV_higher": 0.15, "net_spin_moment_mu_B": 4}, {"eV_higher": 0.39, "net_spin_moment_mu_B": 0, "new_bonds_angstrom": {"N88–N119": 1.35, "N88–N120": 1.37}, "broken_bonds_angstrom": {"Ga69–N88": 3.57, "Ga70–N88": 3.58, "Ga86–N88": 3.22}}, {"eV_higher": 0.75, "net_spin_moment_mu_B": 0, "new_bonds_angstrom": {"N88–N120": 1.39, "N107–N120": 1.35}, "broken_bonds_angstrom": {"Ga106–N120": 3.06, "Ga118–N120": 3.37, "N120–Ga137": 3.59}}, {"eV_higher": 0.85, "net_spin_moment_mu_B": 0, "new_bonds_angstrom": {"N88–N119": 1.55, "N107–N119": 1.55, "Ga131–O200": 2.15}, "broken_bonds_angstrom": {"Ga117–N119": 3.4, "N119–Ga131": 4.26}}, {"eV_higher": 1.52, "net_spin_moment_mu_B": 0}, {"eV_higher": 2.25, "net_spin_moment_mu_B": 0, "new_bonds_angstrom": {"N119–N130": 1.46}, "broken_bonds_angstrom": {"Ga99–N119": 3.1, "Ga129–N130": 3.0}}]}}, {"charge": "0", "formation_energy_eV": {"HSE06": 7.75, "HISS": 8.06, "r²SCAN": 7.34}, "in_HSE06": {"net_spin_moment_mu_B": 3, "atoms": [{"atom": "N107", "bonds_angstrom": {"Ga82": 1.91, "Ga113": 1.91, "Ga114": 1.912}, "bond_angles_degrees": [113.9, 115.0, 116.1], "iao_charge": -0.68, "iao_charge_in_the_clean_stack": -0.86}, {"atom": "N120", "bonds_angstrom": {"Ga118": 1.921, "Ga106": 1.935, "Ga137": 1.935}, "bond_angles_degrees": [110.2, 115.9, 116.6], "iao_charge": -0.69, "iao_charge_in_the_clean_stack": -0.85}, {"atom": "N88", "bonds_angstrom": {"Ga70": 1.915, "Ga69": 1.918, "Ga86": 1.925}, "bond_angles_degrees": [113.7, 114.3, 115.9], "iao_charge": -0.65, "iao_charge_in_the_clean_stack": -0.85}, {"atom": "N119", "bonds_angstrom": {"Ga117": 1.936, "Ga99": 1.96, "Ga131": 1.999}, "bond_angles_degrees": [108.0, 119.2, 120.9], "iao_charge": -0.63, "iao_charge_in_the_clean_stack": -0.85}], "distances_across_the_defect_angstrom": {"N107–N120": 3.45, "N120–N119": 3.47, "N107–N88": 3.47, "N107–N119": 3.53, "N120–N88": 3.54, "N88–N119": 3.71}, "largest_move_of_a_host_atom_angstrom": {"within 5 Å": 0.25, "beyond": 0.04}, "hirshfeld_spins": {"N119": 0.68, "N88": 0.63, "N107": 0.58, "N120": 0.55}, "hyperfine_couplings_MHz": [{"atom": "N119", "isotope": "N-14", "isotropic": 12.1, "principal_values": [0.3, 0.5, 35.5]}, {"atom": "N88", "isotope": "N-14", "isotropic": 12.5, "principal_values": [1.5, 1.5, 34.6]}, {"atom": "N107", "isotope": "N-14", "isotropic": 13.2, "principal_values": [3.0, 3.1, 33.5]}, {"atom": "N120", "isotope": "N-14", "isotropic": 13.2, "principal_values": [3.5, 3.7, 32.4]}], "localised_orbitals": [{"eV": 0.53, "spin": "down", "filling": 1.0, "share_on_the_near_atoms": 0.78, "largest_shares": {"N120": 0.23, "N107": 0.19, "N88": 0.14, "N119": 0.12}}, {"eV": 1.82, "spin": "down", "filling": 0.0, "share_on_the_near_atoms": 0.83, "largest_shares": {"N120": 0.38, "N88": 0.18, "N107": 0.14}}, {"eV": 1.91, "spin": "down", "filling": 0.0, "share_on_the_near_atoms": 0.82, "largest_shares": {"N88": 0.39, "N107": 0.31}}, {"eV": 2.0, "spin": "down", "filling": 0.0, "share_on_the_near_atoms": 0.83, "largest_shares": {"N119": 0.56, "N120": 0.1}}], "included_correction_for_periodic_images_eV": 0.0, "near_atoms_angstrom": {"N120": [1.72, -0.68, 1.0], "N107": [0.0, 2.11, -0.07], "N119": [-1.74, -0.69, 1.17], "N88": [0.01, -0.71, -2.1], "Ga113": [-1.59, 2.52, 0.9], "Ga114": [1.61, 2.54, 0.86], "Ga99": [-3.14, 0.0, -0.01], "Ga118": [1.59, -2.59, 0.81], "Ga117": [-1.57, -2.59, 0.85], "Ga106": [3.18, 0.0, -0.07], "Ga82": [0.0, 2.57, -1.93], "Ga137": [1.6, 0.01, 2.81], "N103": [0.0, -3.24, -0.09], "Ga70": [1.63, 0.01, -2.81], "Ga69": [-1.61, 0.01, -2.82], "Ga86": [0.0, -2.63, -1.92], "Ga131": [-1.55, 0.0, 3.04]}}, "change of HSE06's formation energy in a cell of twice the area, eV": 0.0, "higher_forms_without_the_electronic_search": {"HSE06": [{"eV_higher": 0.04, "net_spin_moment_mu_B": 1}], "r²SCAN": [{"eV_higher": 0.12, "net_spin_moment_mu_B": 1}, {"eV_higher": 1.0, "net_spin_moment_mu_B": 1, "new_bonds_angstrom": {"N119–N120": 1.36}, "broken_bonds_angstrom": {"Ga99–N119": 3.3, "Ga106–N120": 3.38}}, {"eV_higher": 1.07, "net_spin_moment_mu_B": 1, "new_bonds_angstrom": {"N107–N119": 1.19, "N107–Ga131": 2.31}, "broken_bonds_angstrom": {"Ga82–N107": 4.35, "N107–Ga113": 2.85, "N107–Ga114": 3.69, "N119–Ga131": 3.08}}]}}, {"charge": "−1", "formation_energy_eV": {"HSE06": 9.12, "HISS": 9.7, "r²SCAN": 8.27}, "in_HSE06": {"net_spin_moment_mu_B": 2, "atoms": [{"atom": "N107", "bonds_angstrom": {"Ga114": 1.919, "Ga82": 1.92, "Ga113": 1.92}, "bond_angles_degrees": [115.5, 116.4, 117.7], "iao_charge": -0.58, "iao_charge_in_the_clean_stack": -0.86}, {"atom": "N120", "bonds_angstrom": {"Ga118": 1.937, "Ga137": 1.949, "Ga106": 1.95}, "bond_angles_degrees": [111.6, 118.2, 118.8], "iao_charge": -0.57, "iao_charge_in_the_clean_stack": -0.85}, {"atom": "N88", "bonds_angstrom": {"Ga70": 1.856, "Ga69": 1.864, "Ga86": 1.872}, "bond_angles_degrees": [110.5, 112.1, 113.9], "iao_charge": -0.9, "iao_charge_in_the_clean_stack": -0.85}, {"atom": "N119", "bonds_angstrom": {"Ga117": 1.878, "Ga131": 1.889, "Ga99": 1.896}, "bond_angles_degrees": [106.0, 118.1, 118.8], "iao_charge": -0.9, "iao_charge_in_the_clean_stack": -0.85}], "distances_across_the_defect_angstrom": {"N107–N88": 3.45, "N120–N119": 3.48, "N107–N119": 3.52, "N120–N88": 3.53, "N88–N119": 3.59, "N107–N120": 3.59}, "largest_move_of_a_host_atom_angstrom": {"within 5 Å": 0.25, "beyond": 0.06}, "hirshfeld_spins": {"N120": 0.76, "N107": 0.74}, "hyperfine_couplings_MHz": [{"atom": "N120", "isotope": "N-14", "isotropic": 19.3, "principal_values": [-0.3, -0.2, 58.3]}, {"atom": "N107", "isotope": "N-14", "isotropic": 18.9, "principal_values": [-0.6, -0.4, 57.5]}, {"atom": "N88", "isotope": "N-14", "isotropic": 4.3, "principal_values": [2.5, 2.8, 7.5]}, {"atom": "N119", "isotope": "N-14", "isotropic": 3.4, "principal_values": [1.7, 2.0, 6.6]}], "localised_orbitals": [{"eV": 0.49, "spin": "down", "filling": 1.0, "share_on_the_near_atoms": 0.73, "largest_shares": {"N119": 0.3, "N88": 0.25}}, {"eV": 0.49, "spin": "up", "filling": 1.0, "share_on_the_near_atoms": 0.72, "largest_shares": {"N119": 0.35, "N88": 0.25}}, {"eV": 0.81, "spin": "up", "filling": 1.0, "share_on_the_near_atoms": 0.75, "largest_shares": {"N88": 0.35, "N119": 0.29}}, {"eV": 1.05, "spin": "down", "filling": 1.0, "share_on_the_near_atoms": 0.78, "largest_shares": {"N88": 0.35, "N119": 0.32}}, {"eV": 2.32, "spin": "down", "filling": 0.0, "share_on_the_near_atoms": 0.82, "largest_shares": {"N120": 0.35, "N107": 0.29}}, {"eV": 2.63, "spin": "down", "filling": 0.0, "share_on_the_near_atoms": 0.83, "largest_shares": {"N107": 0.39, "N120": 0.35}}], "included_correction_for_periodic_images_eV": 0.09, "near_atoms_angstrom": {"N88": [0.02, -0.67, -2.01], "N119": [-1.68, -0.66, 1.15], "N107": [0.0, 2.18, -0.07], "N120": [1.8, -0.72, 1.04], "Ga99": [-3.07, -0.04, 0.02], "Ga117": [-1.57, -2.52, 0.86], "Ga113": [-1.62, 2.51, 0.91], "Ga114": [1.63, 2.55, 0.87], "Ga118": [1.57, -2.63, 0.79], "Ga86": [0.0, -2.54, -1.92], "Ga69": [-1.55, -0.03, -2.79], "Ga106": [3.21, -0.01, -0.1], "Ga70": [1.57, -0.03, -2.8], "Ga82": [0.0, 2.56, -1.96], "N103": [-0.01, -3.25, -0.1], "Ga137": [1.58, 0.01, 2.84], "Ga131": [-1.59, -0.03, 2.93]}}, "change of HSE06's formation energy in a cell of twice the area, eV": 0.02, "higher_forms_without_the_electronic_search": {"r²SCAN": [{"eV_higher": 0.71, "net_spin_moment_mu_B": 0}, {"eV_higher": 1.93, "net_spin_moment_mu_B": 0, "new_bonds_angstrom": {"N107–N115": 1.68, "Ga113–N119": 2.07}, "broken_bonds_angstrom": {"Ga113–N115": 2.78}}, {"eV_higher": 2.24, "net_spin_moment_mu_B": 0, "new_bonds_angstrom": {"N119–N130": 1.72}, "broken_bonds_angstrom": {"Ga129–N130": 3.16}}]}}, {"charge": "−2", "formation_energy_eV": {"HSE06": 11.01, "HISS": 12.06, "r²SCAN": 9.68}, "in_HSE06": {"net_spin_moment_mu_B": 1, "atoms": [{"atom": "N107", "bonds_angstrom": {"Ga82": 1.913, "Ga113": 1.916, "Ga114": 1.919}, "bond_angles_degrees": [115.7, 116.9, 117.7], "iao_charge": -0.57, "iao_charge_in_the_clean_stack": -0.86}, {"atom": "N120", "bonds_angstrom": {"Ga137": 1.861, "Ga106": 1.864, "Ga118": 1.866}, "bond_angles_degrees": [109.7, 115.5, 116.5], "iao_charge": -0.91, "iao_charge_in_the_clean_stack": -0.85}, {"atom": "N88", "bonds_angstrom": {"Ga69": 1.845, "Ga70": 1.846, "Ga86": 1.862}, "bond_angles_degrees": [112.5, 112.7, 115.9], "iao_charge": -0.91, "iao_charge_in_the_clean_stack": -0.85}, {"atom": "N119", "bonds_angstrom": {"Ga117": 1.868, "Ga99": 1.875, "Ga131": 1.878}, "bond_angles_degrees": [107.7, 118.4, 120.8], "iao_charge": -0.91, "iao_charge_in_the_clean_stack": -0.85}], "distances_across_the_defect_angstrom": {"N120–N119": 3.46, "N107–N88": 3.49, "N107–N120": 3.5, "N120–N88": 3.51, "N107–N119": 3.57, "N88–N119": 3.65}, "largest_move_of_a_host_atom_angstrom": {"within 5 Å": 0.24, "beyond": 0.06}, "hirshfeld_spins": {"N107": 0.75}, "hyperfine_couplings_MHz": [{"atom": "N107", "isotope": "N-14", "isotropic": 38.8, "principal_values": [-0.4, -0.4, 117.2]}, {"atom": "Ga82", "isotope": "Ga-69", "isotropic": -102.9, "principal_values": [-104.7, -104.0, -99.9]}, {"atom": "Ga113", "isotope": "Ga-69", "isotropic": -99.6, "principal_values": [-101.3, -100.4, -97.0]}, {"atom": "N115", "isotope": "N-14", "isotropic": 6.6, "principal_values": [4.5, 4.5, 10.7]}], "localised_orbitals": [{"eV": 1.36, "spin": "up", "filling": 1.0, "share_on_the_near_atoms": 0.78, "largest_shares": {"N88": 0.39, "N119": 0.21, "N120": 0.07}}, {"eV": 1.43, "spin": "down", "filling": 1.0, "share_on_the_near_atoms": 0.79, "largest_shares": {"N88": 0.38, "N119": 0.24, "N120": 0.06}}, {"eV": 1.5, "spin": "up", "filling": 1.0, "share_on_the_near_atoms": 0.79, "largest_shares": {"N120": 0.39, "N119": 0.26}}, {"eV": 1.57, "spin": "down", "filling": 1.0, "share_on_the_near_atoms": 0.8, "largest_shares": {"N120": 0.41, "N119": 0.23}}, {"eV": 2.97, "spin": "down", "filling": 0.0, "share_on_the_near_atoms": 0.81, "largest_shares": {"N107": 0.68}}], "included_correction_for_periodic_images_eV": 0.37, "near_atoms_angstrom": {"N120": [1.72, -0.67, 1.0], "N88": [0.0, -0.69, -2.06], "N107": [0.0, 2.18, -0.07], "N119": [-1.73, -0.68, 1.16], "Ga99": [-3.08, -0.04, 0.03], "Ga117": [-1.56, -2.52, 0.86], "Ga118": [1.58, -2.52, 0.81], "Ga113": [-1.61, 2.51, 0.91], "Ga114": [1.64, 2.52, 0.87], "Ga106": [3.14, -0.04, -0.03], "Ga86": [0.0, -2.55, -1.91], "Ga137": [1.62, -0.04, 2.74], "Ga70": [1.57, -0.04, -2.78], "Ga69": [-1.56, -0.04, -2.8], "Ga82": [-0.01, 2.56, -1.95], "N103": [0.0, -3.25, -0.09], "Ga131": [-1.57, -0.04, 2.92]}}, "change of HSE06's formation energy in a cell of twice the area, eV": 0.02, "higher_forms_without_the_electronic_search": {"r²SCAN": [{"eV_higher": 0.04, "net_spin_moment_mu_B": 1}]}}, {"charge": "−3", "formation_energy_eV": {"HSE06": 13.43, "HISS": 14.97, "r²SCAN": 11.61}, "in_HSE06": {"net_spin_moment_mu_B": 0, "atoms": [{"atom": "N107", "bonds_angstrom": {"Ga82": 1.834, "Ga113": 1.839, "Ga114": 1.843}, "bond_angles_degrees": [113.8, 115.1, 115.9], "iao_charge": -0.92, "iao_charge_in_the_clean_stack": -0.86}, {"atom": "N120", "bonds_angstrom": {"Ga137": 1.852, "Ga118": 1.855, "Ga106": 1.856}, "bond_angles_degrees": [111.6, 116.2, 117.5], "iao_charge": -0.91, "iao_charge_in_the_clean_stack": -0.85}, {"atom": "N88", "bonds_angstrom": {"Ga69": 1.837, "Ga70": 1.837, "Ga86": 1.849}, "bond_angles_degrees": [115.0, 115.1, 116.1], "iao_charge": -0.92, "iao_charge_in_the_clean_stack": -0.85}, {"atom": "N119", "bonds_angstrom": {"Ga117": 1.859, "Ga131": 1.867, "Ga99": 1.869}, "bond_angles_degrees": [109.5, 120.3, 120.4], "iao_charge": -0.91, "iao_charge_in_the_clean_stack": -0.85}], "distances_across_the_defect_angstrom": {"N107–N88": 3.48, "N107–N120": 3.49, "N120–N119": 3.52, "N107–N119": 3.55, "N120–N88": 3.58, "N88–N119": 3.73}, "largest_move_of_a_host_atom_angstrom": {"within 5 Å": 0.28, "beyond": 0.08}, "localised_orbitals": [{"eV": 1.2, "spin": "both", "filling": 1.0, "share_on_the_near_atoms": 0.7, "largest_shares": {"N120": 0.16, "N119": 0.16, "N107": 0.12}}, {"eV": 1.85, "spin": "both", "filling": 1.0, "share_on_the_near_atoms": 0.79, "largest_shares": {"N88": 0.36, "N119": 0.27, "N120": 0.06}}, {"eV": 1.99, "spin": "both", "filling": 1.0, "share_on_the_near_atoms": 0.8, "largest_shares": {"N120": 0.26, "N119": 0.21, "N107": 0.11, "N88": 0.11}}, {"eV": 2.06, "spin": "both", "filling": 1.0, "share_on_the_near_atoms": 0.78, "largest_shares": {"N107": 0.42, "N120": 0.21}}], "included_correction_for_periodic_images_eV": 0.85, "near_atoms_angstrom": {"N107": [0.0, 2.08, -0.08], "N120": [1.75, -0.72, 1.02], "N88": [0.0, -0.74, -2.11], "N119": [-1.77, -0.73, 1.17], "Ga113": [-1.53, 2.48, 0.85], "Ga114": [1.55, 2.49, 0.82], "Ga99": [-3.07, -0.04, 0.03], "Ga117": [-1.56, -2.55, 0.86], "Ga118": [1.58, -2.56, 0.81], "Ga106": [3.13, -0.04, -0.03], "Ga82": [-0.01, 2.54, -1.86], "Ga137": [1.62, -0.04, 2.73], "Ga70": [1.56, -0.03, -2.77], "Ga69": [-1.55, -0.03, -2.78], "Ga86": [0.0, -2.58, -1.91], "N103": [0.0, -3.28, -0.09], "Ga131": [-1.57, -0.04, 2.9]}}, "change of HSE06's formation energy in a cell of twice the area, eV": -0.03}], "to_add_to_HSE06's_formation_energies_eV": {"with Ga from GaN that is in equilibrium with the element N": -1.12}, "agreement_of_the_functionals": {"formation_energies_of_one_sign": "8 of 8"}, "run_times": ["r²SCAN relaxation in our DFT code (269 atoms): 61 s on 16 vCPUs (AMD EPYC).", "search of the defect's forms with the learned potential PET-MAD, 2 runs (268 atoms): 340 to 389 s each on 16 vCPUs (AMD EPYC).", "r²SCAN single point with a search for lower states in our DFT code (269 atoms): 144 s on 16 vCPUs (AMD EPYC).", "r²SCAN rough single points on the proposed forms in our DFT code, 6 runs (268 atoms): 200 to 263 s each on 16 vCPUs (AMD EPYC 9755, Intel Xeon 6975P-C).", "r²SCAN relaxation in our DFT code, 77 runs (268 to 269 atoms): 11 to 35 s each on one H100.", "relaxations with a learned potential, and not DFT, 16 runs (268 atoms): 8 to 18 s each on one shared H100.", "r²SCAN single point with a search for lower states in our DFT code, 10 runs (268 atoms): 13 to 33 s each on one H100.", "HSE06 relaxation in our DFT code (269 atoms): 459 s on 16 vCPUs (AMD EPYC).", "HSE06 single point with a search for lower states in our DFT code (269 atoms): 43 s on one H200.", "HSE06 relaxation in our DFT code, 20 runs (268 to 537 atoms): 16 to 137 s each on one H100.", "HSE06 single point with a search for lower states in our DFT code, 21 runs (268 atoms): 42 to 197 s each on one H100.", "HISS single point with a search for lower states in our DFT code, 8 runs (268 atoms): 57 to 153 s each on one H100.", "HISS single point with a search for lower states in our DFT code (269 atoms): 66 s on one H200.", "TASK single point with a search for lower states in our DFT code, 8 runs (268 atoms): 14 to 31 s each on one H100.", "TASK single point with a search for lower states in our DFT code (269 atoms): 142 s on 16 vCPUs (AMD EPYC).", "HSE06 relaxation in our DFT code (538 atoms): 42 s on one H200."]}